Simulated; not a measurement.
{"formula": "Mg5Pd6In", "space_group": "Immm", "property": "Bader charges", "method": {"name": "r²SCAN, with Bader's analysis of the density", "program": "our DFT code", "known_error": "In our tests on over 100 crystals, our DFT code's and VASP's mean charges of an element differed by 0.01 e in the median, and by about 0.3 e at most, in perchlorates, where our DFT code's match a calculation with all the electrons."}, "notes": ["Sites are numbered by element in the order of the structure's list, and are given only where an element's atoms differ by 0.05 e or more.", "A Bader charge is not an oxidation state: in a salt it's usually smaller, and in an alloy it also counts how the atoms share the space.", "Our own script averages the atoms' charges, and gives any maximum of the density on a bond between two like atoms of a non-metal or metalloid to those atoms.", "Electrons between the atoms, as in an electride, count as an atom's unless the density has a maximum there."], "values": {"mean_charges_e": {"Mg": 1.59, "Pd": -1.39, "In": 0.42}, "charges_of_unlike_sites_e": {"Pd1": -1.31, "Pd2": -1.43}, "mean_basin_volumes_Å3": {"Mg": 5.5, "Pd": 24.6, "In": 17.1}}, "structure": {"cell": {"a": 4.506, "b": 6.31, "c": 13.513}, "sites": [["Mg", "2a", 0, 0, 0], ["Mg", "4i", 0, 0, 0.3332], ["Mg", "4j", 0.5, 0, 0.167], ["Pd", "4h", 0, 0.2543, 0.5], ["Pd", "8l", 0, 0.2481, 0.1681], ["In", "2d", 0.5, 0, 0.5]], "relaxed_in": "r²SCAN", "starting_structure": "a calculated one from the Alexandria database"}, "ground_state": {"method": "r²SCAN", "program": "our DFT code", "energy_above_hull_meV_per_atom": 0, "magnetic_order": "none"}, "run_times": {"this_property": ["Our DFT code, r²SCAN single point with Bader charges (12 atoms, 480 k-points): 13 s on 16 vCPUs (AMD EPYC)."]}}